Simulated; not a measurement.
{"formula": "LaYPt4Sn2", "space_group": "P-6m2", "property": "orbital make-up of the electronic states", "method": {"name": "r²SCAN, with Löwdin's projections of the states", "program": "our DFT code", "known_error": "In our tests on 61 crystals, our DFT code and VASP agreed within 0.05 eV on a centre and 1 point on a share nine times in ten, but another choice of orbitals often changes a share by 10 to 60% of itself, and typically moves a centre by 0.1 eV, or by 0.3 for an early metal's d and 0.7 for a metal's p."}, "notes": ["Our DFT code projects the states on free atoms' orbitals, made orthogonal by Löwdin's method, and our own script averages over energy, so counts and shares are approximate.", "A shell's centre is the mean energy of the middle 80% of its filled states, over all its element's atoms, and its marks are the means around their 10% and 90% points. Its count includes its share of the bonds, so a formally empty shell has one too.", "Energies are from the Fermi level, and states are counted down to −12 eV, or −17 for La 5d, Y 4d, Sn 5s and Sn 5p. A shell may have gaps between its marks, so its centre is a mean and needn't be a level. Weight in a distant band can pull a mark far out, and the centre too.", "Densities of states are of both spins, and are converged to about 5%, except beside narrow peaks and in dips. Those at the Fermi level are averaged over about 0.1 eV, so beside a steep edge they take in its tail.", "The rest of the states lies in shells that aren't named, such as most elements' outer s, or in no orbital, as between the atoms. Most metals' empty p shells aren't projected on, so their neighbours' counts and shares take in part of that weight.", "The d shells of La and Y are wide enough to take in part of the neighbours' states, so their weight in the filled states and at the Fermi level can be too high.", "The f shell of La is empty in the free atom, so its count is mixed in from other states, and its weight in the filled states and at the Fermi level depends much on the projection.", "These states are calculated without spin–orbit coupling, which would split Pt 5d and Sn 5p."], "structure": {"cell": {"a": 4.569, "c": 9.356}, "sites": [["La", "1a", 0, 0, 0], ["Y", "1d", "1/3", "2/3", 0.5], ["Pt", "2g", 0, 0, 0.344], ["Pt", "2h", "1/3", "2/3", 0.1762], ["Sn", "2i", "2/3", "1/3", 0.2595]], "relaxed_in": "r²SCAN", "starting_structure": "a calculated one from the Open Quantum Materials Database"}, "values": {"filled_shells": {"La 5d": {"electrons_per_atom": 2.1, "centre_eV": -2.78, "lower_mark_eV": -6.6, "upper_mark_eV": -0.4}, "La 4f": {"electrons_per_atom": 0.2, "centre_eV": -2.32, "lower_mark_eV": -4.7, "upper_mark_eV": -0.3}, "Y 4d": {"electrons_per_atom": 2.0, "centre_eV": -2.99, "lower_mark_eV": -6.6, "upper_mark_eV": -0.4}, "Pt 5d": {"electrons_per_atom": 9.0, "centre_eV": -3.34, "lower_mark_eV": -5.0, "upper_mark_eV": -1.8}, "Sn 5s": {"electrons_per_atom": 1.4, "centre_eV": -8.17, "lower_mark_eV": -9.6, "upper_mark_eV": -2.2}, "Sn 5p": {"electrons_per_atom": 2.8, "centre_eV": -3.61, "lower_mark_eV": -6.1, "upper_mark_eV": -0.4}}, "states_at_the_fermi_level_per_eV_per_atom": 0.47, "mean_states_per_eV_per_atom_in_ranges_from_the_fermi_level": {"−1.5 to 0 eV": 0.48, "−0.3 to 0 eV": 0.53, "0 to 0.3 eV": 0.44, "0 to 1.5 eV": 0.46}, "shares_at_the_fermi_level_percent": {"Sn 5p": 30, "Pt 5d": 21, "La 5d": 15, "Y 4d": 12, "Sn 5s": 2, "La 4f": 2, "the rest": 18}, "states_at_the_fermi_level_per_eV_per_atom_of_its_element": {"La 5d": 0.57, "La 4f": 0.066, "Y 4d": 0.46, "Pt 5d": 0.2, "Sn 5s": 0.035, "Sn 5p": 0.57}}, "ground_state": {"method": "r²SCAN", "program": "our DFT code", "energy_above_hull_meV_per_atom": 39, "magnetic_order": "none"}, "notes_on_the_results": {"notes": ["Within 1.5 eV of the Fermi level the density of states, per eV and atom and averaged over about 0.1 eV, is highest (0.71) at +0.75 eV. It stays above half of that from +0.48 to +1.28 eV. Within 1.5 eV of the Fermi level it is lowest (0.26) at the upper end of that range."]}, "run_times": {"this_property": ["Our DFT code, r²SCAN single point with density of states (8 atoms, 324 k-points, 2,023-point k-mesh for the density of states): 64 s on 4 vCPUs (AMD EPYC)."]}}